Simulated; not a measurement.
{"formula": "Y2Ru2In3", "space_group": "C2/m", "property": "Bader charges", "method": {"name": "r²SCAN, with Bader's analysis of the density", "program": "our DFT code", "known_error": "In our tests on over 100 crystals, our DFT code's and VASP's mean charges of an element differed by 0.01 e in the median, and by about 0.3 e at most, in perchlorates, where our DFT code's match a calculation with all the electrons."}, "notes": ["Sites are numbered by element in the order of the structure's list, and are given only where an element's atoms differ by 0.05 e or more.", "A Bader charge is not an oxidation state: in a salt it's usually smaller, and in an alloy it also counts how the atoms share the space.", "Our own script averages the atoms' charges, and gives any maximum of the density on a bond between two like atoms of a non-metal or metalloid to those atoms.", "Electrons between the atoms, as in an electride, count as an atom's unless the density has a maximum there."], "values": {"mean_charges_e": {"Y": 1.61, "Ru": -1.37, "In": -0.16}, "charges_of_unlike_sites_e": {"In1": -0.04, "In2": -0.22}, "mean_basin_volumes_Å3": {"Y": 16.4, "Ru": 24.6, "In": 22.9}}, "structure": {"cell": {"a": 10.011, "b": 4.281, "c": 7.534, "beta": 110.88}, "sites": [["Y", "4i", 0.3484, 0, 0.2101], ["Ru", "4i", 0.363, 0, 0.8058], ["In", "2a", 0, 0, 0], ["In", "4i", 0.1347, 0, 0.4498]], "relaxed_in": "r²SCAN", "starting_structure": "a calculated one from the Alexandria database"}, "ground_state": {"method": "r²SCAN", "program": "our DFT code", "energy_above_hull_meV_per_atom": 35, "magnetic_order": "none"}, "run_times": {"this_property": ["Our DFT code, r²SCAN single point with Bader charges (7 atoms, 576 k-points): 38 s on 4 vCPUs (AMD EPYC)."]}}